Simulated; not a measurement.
{"subject": "2H-WS₂ with Br on 6.25% of the S sites (2.3×10²¹ cm⁻³)", "series": ["Dopants on 6.25% of the S sites of 2H-WS₂ (2.3×10²¹ cm⁻³)", "Br on S in 2H-WS₂"], "host": {"name": "2H-WS₂", "space_group": "P6_3/mmc", "conventional_vectors_ang": {"a": [3.17, 0.0, 0.0], "b": [-1.585, 2.746, 0.0], "c": [0.0, 0.0, 12.494]}, "about": "Its lattice was relaxed beforehand in our DFT code, with r²SCAN+rVV10. It's the bulk layered crystal, and not a monolayer. Where the cell has several layers, only one holds a dopant.", "conduction_edge_at": "0.53 of the way from Γ to K", "valence_edge_at": "Γ"}, "cell": {"about": "One neutral dopant in a periodic cell with the undoped lattice, so the dopants form an ordered array, all of them substitutional, with no pairs, clusters or compensating defects. It doesn't show whether so much can be dissolved, or how much of it would be active in a real sample. In particular, one neutral dopant can't form a negative DX centre by taking another's electron.", "formula": "W8S15Br", "nearest_dopants_apart_ang": 6.3, "vectors_ang": [[3.17, 5.491, 0.0], [-3.17, 5.491, 0.0], [0.0, 0.0, 12.494]]}, "structure": {"method": "r²SCAN+rVV10 in VASP 6.6.1 (our patched build), on a k-mesh of 4×4×4, shifted off Γ, with our own optimiser. PBEsol first relaxed 6 starts with no symmetry in a cell of 72 atoms: the dopant on its site, with its neighbours moved out or in, with a bond broken in either of two ways, and shaken. r²SCAN+rVV10 then relaxed the lowest few there, each with the symmetry that it nearly had, and the best once more with no symmetry and a bond stretched. The lowest, and up to three others that might be lower at this concentration, were then relaxed in this cell. A form with less symmetry is taken only if it's lower by about 0.03 eV. In r²SCAN+rVV10, a dopant whose valence differs from the replaced atom's began with a moment, and unless one is given lost it, or was lower without it. A hybrid's own relaxation, which wasn't run, might trap a carrier that this leaves free.", "site": "S site, beside 3 W", "point_group": "3m", "keeps_the_site's_symmetry": true, "dopant's_move_ang": 0.28, "bonds_ang": ["W 2.653", "W 2.653", "W 2.653"], "the_replaced_atom's_bonds_ang": ["W 2.409", "W 2.409", "W 2.409"], "atoms_near_the_dopant_ang": ["Br 0.000 0.000 0.000", "W 0.000 1.865 1.887", "W 1.615 -0.933 1.887", "W -1.615 -0.933 1.887"]}, "lattice_strain": {"method": "r²SCAN+rVV10 in VASP 6.6.1 (our patched build): the doped cell's stress, less the undoped cell's and corrected for the plane waves' cutoff and the forces left on its atoms, over the host's stiffness. This is the strain that would free the cell, to first order, averaged over the dopant's orientations. It includes the free carriers' own effect. The bands below are at the undoped lattice, and the gap's further change is the undoped host's under this strain, in r²SCAN+rVV10.", "known_error": "Against measured lattices, for 17 dopants in Si, Ge, diamond, GaAs, GaSb and two oxides, the median error in the strain over the dopants' density was 0.25 Å³, or 9%, with every sign right, which passed our check. In those oxides, Nb's in SrTiO₃ was 1% too large, and Sn's in In₂O₃ 37% too small. It has no layered host. ", "mean_linear_strain_percent": 0.364, "by_axis_percent": {"across c": 0.115, "along c": 0.863}, "linear_strain_over_the_dopants'_density_ang3": 1.58, "gap's_further_change_eV": 0.044}, "bands": {"method": "Each method is a self-consistent run in VASP 6.6.1 (our patched build) on the structure above, with a Gaussian smearing of 0.08 eV and no spin–orbit coupling. Our own script unfolds its orbitals by projecting them on the host's Bloch states. A doped cell's band edge is where most of the weight of the host's edge state has gone, so the dopant's own states may lie in the gap beyond it. Where the dopant splits degenerate states, an edge or valley is the mean of those that fold onto one k-point of the cell. Changes are from the same cell with no dopant, and an edge's own shift is against the mean potential at the cores of the host's atoms beyond the dopant's neighbours. A share on an atom is that of the weight within all the atoms' spheres. Carriers count as free where over half of their orbital (or 35%, if that gives a whole number of them) lies on the host's few states nearest the edge, or nearly all on its nearest dozen, and the edge itself holds some. Two filled orbitals that share one such state evenly count as one. The plane waves reach 330 eV, with the PAW files Br_GW, S_GW and W_sv. The undoped host's Fermi surface for that many carriers comes from fine k-meshes of its primitive cell, in the same method, at 0 K, and gives the rigid bands' values. The unfolded band's shift and slope at one pair of k-points then give the values with the dopant, and those with the same carriers in a uniform background in its place. Those points lie away from the array's Bragg planes, on HSE06's surface for the nearest of 0.5, 1, 2 or 3 carriers in the cell. An ordered array also slows an orbital just by mixing in the host's states that it folds nearby, as a random alloy wouldn't. So the slope is divided by that which the same mixture of up to 14 of the nearest would have in the rigid bands. The Fermi level and the edges keep the array's repulsion between those states, except among nearly level ones, whose mean is taken. The optical mass is ne²/ε₀ωp², with ωp unscreened, so a measured plasma edge lies lower by about √ε∞. It has no enhancement by phonons. None of these functionals has the carriers' dynamical screening, which narrows a real doped crystal's gap, and only the hybrid has part of their exchange. The array folds host states near the conduction edge onto each other, and the dopant's self-consistent potential mixes them. The scattering potential is the root-mean-square matrix element between those that first become nearly level, about 0.01 eV from the edge and 1.14 Å⁻¹ apart, times the cell's volume. Where a second band is nearly level at the same wavevector, the mean includes the element with it too, which may be zero by symmetry. In the Born approximation the rate of scattering between them goes as its square. It isn't a mobility, and says nothing of scattering between other states. It's left out where the dopant mixes them strongly with further levels.", "known_error": "The masses missed our check against measured plasma energies: for 10 pairs of host and dopant, HSE06's median error was 32%, and the meta-GGAs' 19 to 34%. In HSE06, Mo in In₂O₃ got no mass, and counts as a miss. P in Ge was within 1%, Sn in In₂O₃ about 10% too light, C in GaAs 45% too heavy, and Nb in SrTiO₃ 65% too light. Two labs' masses for Al in ZnO themselves differ by a factor of 1.8. The rise of the absorption edge, or of the Fermi level over the valence edge, missed our check: for 10 donors in oxides and GaN, HSE06's was always above the measured one, by a median of 0.24 eV, or 82%, and the meta-GGAs' by 0.23 to 0.29 eV. It had the right order in 39 of the 41 pairs of one lab's samples that differ by over 0.05 eV. The gap's narrowing by carriers missed our check: for Si in β-Ga₂O₃ and Zn in GaAs, HSE06 gave only about 12% of that inferred from measurements, and the meta-GGAs about 5%. Which of a dopant's carriers are bound, and its own levels, weren't checked against measurements, and one dopant in a cell can't be a mixture of charge states. Mo on 6.25% of In₂O₃'s In sites has no free electrons here in HSE06, though measured Mo-doped films have 2 to 5×10²⁰ cm⁻³. In our tests on F in ZnO and Al in Si, a cutoff of 620 eV with finer grids moved the meta-GGAs' change of gap, Fermi level and mass by at most 1%. For Al in 54 atoms of Si, a finer k-mesh moved HSE06's by 3%, 1% and under 1%. The array's shape matters. For 147 dopants in two shapes of cell, scaled to one concentration, r²SCAN's change of gap differed by a median of 0.012 eV (28% of it), and for one in ten by over 0.04 eV, or more than its own size. Between two shapes of cell, for 120 donors and acceptors in r²SCAN, the dopant's effect on the Fermi level differed by a median of 0.006 eV (2% of its depth), and for one in ten by over 0.04 eV (9%). Its effect on the mass differed by under 4% of the mass for nine in ten. ", "HSE06, a screened hybrid": {"k_mesh": "3×3×3, through Γ", "spin": "It was run without spin.", "outcome": "Each dopant gives 1 free electron to the host's conduction band, or 2.3×10²¹ cm⁻³.", "undoped_gap_eV": 1.576, "gap_change_eV": -0.292, "conduction_edge": {"shift_eV": -0.358, "weight_kept_percent": 79, "on_the_dopant_percent": 5.3, "split_between": [{"shift_eV": -0.62, "weight_percent": 24}, {"shift_eV": -0.348, "weight_percent": 26}, {"shift_eV": -0.151, "weight_percent": 29}, {"shift_eV": 0.601, "weight_percent": 7}]}, "valence_edge": {"shift_eV": -0.067, "weight_kept_percent": 96, "on_the_dopant_percent": 0.4}, "next_valleys": [{"band": "conduction", "at": "0.25 of the way from K to H", "from_the_edge_when_undoped_eV": 0.125, "change_eV": 0.342}], "free_electrons": {"undoped_in_a_uniform_background": {"gap_change_eV": -0.037, "fermi_level_above_the_conduction_edge_eV": 0.277, "optical_mass_in_electron_masses": 0.58, "unscreened_plasma_energy_eV": 2.34}, "undoped_with_rigid_bands": {"fermi_level_above_the_conduction_edge_eV": 0.273, "optical_mass_in_electron_masses": 0.594, "optical_mass_by_axis": {"across c": 0.533, "along c": 0.772}, "unscreened_plasma_energy_eV": 2.31, "states_at_the_fermi_level_per_eV_cm3": 1.5e+22}}, "scattering_potential_for_electrons_eV_ang3": 58.0, "notes": ["We couldn't follow the unfolded band at the sampled k-points, where the dopant mixes strongly with it or another band crosses it, so it's given no Fermi level or mass."]}, "r²SCAN, a meta-GGA": {"k_mesh": "6×6×6, shifted off Γ", "spin": "It was started with a moment, and lost it.", "outcome": "Each dopant gives 1 free electron to the host's conduction band, or 2.3×10²¹ cm⁻³.", "undoped_gap_eV": 1.149, "gap_change_eV": -0.198, "conduction_edge": {"shift_eV": -0.252, "weight_kept_percent": 83, "on_the_dopant_percent": 5.0, "split_between": [{"shift_eV": -0.457, "weight_percent": 26}, {"shift_eV": -0.222, "weight_percent": 27}, {"shift_eV": -0.102, "weight_percent": 30}]}, "valence_edge": {"shift_eV": -0.054, "weight_kept_percent": 97, "on_the_dopant_percent": 0.4}, "next_valleys": [{"band": "conduction", "at": "0.25 of the way from K to H", "from_the_edge_when_undoped_eV": 0.168, "change_eV": 0.261}], "free_electrons": {"undoped_in_a_uniform_background": {"gap_change_eV": -0.011, "fermi_level_above_the_conduction_edge_eV": 0.271, "optical_mass_in_electron_masses": 0.638, "unscreened_plasma_energy_eV": 2.23}, "undoped_with_rigid_bands": {"fermi_level_above_the_conduction_edge_eV": 0.272, "optical_mass_in_electron_masses": 0.642, "optical_mass_by_axis": {"across c": 0.598, "along c": 0.751}, "unscreened_plasma_energy_eV": 2.22, "states_at_the_fermi_level_per_eV_cm3": 1.6e+22}, "rigid_bands'_change_with_spin_orbit_coupling": {"fermi_level's_depth_eV": -0.013, "optical_mass_percent": 14}}, "scattering_potential_for_electrons_eV_ang3": 44.0, "notes": ["We couldn't follow the unfolded band at the sampled k-points, where the dopant mixes strongly with it or another band crosses it, so it's given no Fermi level or mass."]}, "TASK, a meta-GGA made for band gaps": {"k_mesh": "6×6×6, shifted off Γ", "spin": "It was started with a moment, and lost it.", "outcome": "The dopant mixes so strongly with the host's conduction band that its electrons are neither clearly free nor clearly bound, so they are given no number, Fermi level or mass.", "undoped_gap_eV": 1.374, "conduction_edge": {"note": "It isn't well defined, since the dopant spreads its weight over levels that lie well apart.", "split_between": [{"shift_eV": -0.499, "weight_percent": 23}, {"shift_eV": -0.224, "weight_percent": 28}, {"shift_eV": -0.087, "weight_percent": 30}]}, "valence_edge": {"shift_eV": -0.052, "weight_kept_percent": 97, "on_the_dopant_percent": 0.4}, "next_valleys": [{"band": "conduction", "at": "0.25 of the way from K to H", "from_the_edge_when_undoped_eV": 0.022, "change_eV": null}]}, "LAK, a meta-GGA made for gaps and bonding": {"k_mesh": "6×6×6, shifted off Γ", "spin": "It was started with a moment, and lost it.", "outcome": "Each dopant gives 1 free electron to the host's conduction band, or 2.3×10²¹ cm⁻³.", "undoped_gap_eV": 1.193, "gap_change_eV": -0.187, "conduction_edge": {"shift_eV": -0.247, "weight_kept_percent": 83, "on_the_dopant_percent": 4.7, "split_between": [{"shift_eV": -0.455, "weight_percent": 25}, {"shift_eV": -0.214, "weight_percent": 28}, {"shift_eV": -0.103, "weight_percent": 30}]}, "valence_edge": {"shift_eV": -0.06, "weight_kept_percent": 97, "on_the_dopant_percent": 0.4}, "next_valleys": [{"band": "conduction", "at": "0.25 of the way from K to H", "from_the_edge_when_undoped_eV": 0.162, "change_eV": 0.251}], "free_electrons": {"undoped_in_a_uniform_background": {"gap_change_eV": -0.001, "fermi_level_above_the_conduction_edge_eV": 0.267, "optical_mass_in_electron_masses": 0.641, "unscreened_plasma_energy_eV": 2.22}, "undoped_with_rigid_bands": {"fermi_level_above_the_conduction_edge_eV": 0.268, "optical_mass_in_electron_masses": 0.643, "optical_mass_by_axis": {"across c": 0.601, "along c": 0.75}, "unscreened_plasma_energy_eV": 2.22, "states_at_the_fermi_level_per_eV_cm3": 1.6e+22}}, "scattering_potential_for_electrons_eV_ang3": 44.0, "notes": ["We couldn't follow the unfolded band at the sampled k-points, where the dopant mixes strongly with it or another band crosses it, so it's given no Fermi level or mass."]}, "agreement": "The methods that give one agree on the number of free carriers. At the undoped lattice the gap narrows in HSE06, r²SCAN and LAK."}, "run_times": ["PBEsol relaxation of a doped cell in VASP, 6 runs (72 atoms): 529 to 1,080 s each on 8 vCPUs (AMD EPYC, Intel Xeon).", "r²SCAN+rVV10 relaxation of a doped cell in VASP, 3 runs (72 atoms): 1,992 to 7,659 s each on 32 vCPUs (AMD EPYC, Intel Xeon).", "r²SCAN+rVV10 relaxation of a doped cell in VASP (24 atoms): 483 s on 8 vCPUs (AMD EPYC).", "r²SCAN bands of the doped cell in VASP, 2 runs (24 atoms): 429 to 591 s each on 16 vCPUs (AMD EPYC, Intel Xeon).", "r²SCAN+rVV10 relaxation of a doped cell in VASP (24 atoms): 150 s on 16 vCPUs (Intel Xeon).", "r²SCAN+rVV10 stress of the doped cell in VASP (24 atoms): 1,035 s on 16 vCPUs (Intel Xeon).", "r²SCAN+rVV10 stress of the undoped cell in VASP (24 atoms): 889 s on 8 vCPUs (AMD EPYC).", "r²SCAN bands of the undoped cell in VASP (24 atoms): 214 s on 16 vCPUs (Intel Xeon).", "r²SCAN bands of the undoped cell with carriers in a uniform background in VASP (24 atoms): 278 s on 16 vCPUs (AMD EPYC).", "TASK bands of the doped cell in VASP (24 atoms): 461 s on 16 vCPUs (Intel Xeon).", "TASK bands of the undoped cell in VASP (24 atoms): 199 s on 16 vCPUs (AMD EPYC).", "TASK bands of the undoped cell with carriers in a uniform background in VASP (24 atoms): 232 s on 16 vCPUs (AMD EPYC).", "LAK bands of the doped cell in VASP (24 atoms): 560 s on 16 vCPUs (AMD EPYC).", "LAK bands of the undoped cell in VASP (24 atoms): 329 s on 16 vCPUs (AMD EPYC).", "LAK bands of the undoped cell with carriers in a uniform background in VASP (24 atoms): 316 s on 16 vCPUs (Intel Xeon).", "HSE06 bands of the doped cell in VASP (24 atoms): 2,432 s on 32 vCPUs (AMD EPYC).", "HSE06 bands of the undoped cell in VASP (24 atoms): 2,078 s on 32 vCPUs (AMD EPYC).", "HSE06 bands of the undoped cell with carriers in a uniform background in VASP (24 atoms): 1,857 s on 32 vCPUs (AMD EPYC)."]}